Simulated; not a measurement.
{"material": "amorphous Ga₀.₉Sc₀.₁O₁.₅ on GaN", "family": "amorphous insulators on GaN and silicon carbide", "design": {"channel": "GaN", "host": "Ga", "guest": "Sc", "share": 0.1, "nitrogen": 0}, "what": "one periodic stack of amorphous Ga₀.₉Sc₀.₁O₁.₅ and GaN(0001), with two interfaces", "formula": "Ga165Sc5H18N120O84", "method": "Quenched from the melt with the learned potential PET-MAD, and partly relaxed in r²SCAN with the channel's inner planes held. The barriers use this stack's line-up, HSE06 edges for the channel, and dielectric-dependent PBE0 edges for the vibrating glass. The channel is two mirrored halves, whose backs are capped with hydrogen and face each other across a gap.", "check_against_measurements": {"summary": "Barriers for holes were compared with 18 photoemission values from three groups, mostly of simple oxides on GaN. A change of insulator within one group's values was 0.63 eV off, against 1.03 eV for predicting no change, but among the metal oxides alone it was hardly better than predicting no change. Barriers for electrons failed the same check (1.6 eV off, no better than no change), and oxynitrides, the interface's own dipole and the other properties are unchecked.", "properties": {"barrier for holes": {"bar": "missed, with an error in a change of 0.63 eV, where 0.5 was allowed and predicting no change gives 1.03", "least_change_taken_as_resolved": "0.65 eV"}}, "failed": {"barrier for electrons": "an error in a change of 1.63 eV, against a bar of 0.50 and 1.60 for predicting no change"}}, "known_limit": "Against 12 measured cases on GaN and SiC, ten of this method's conduction edges were within about 0.8 eV, as often high as low. MgO's was about 3 eV too low, and that of an oxide of Al and Ti 1.5 eV too high. So a change in the barrier for electrons between insulators was no better than predicting none.", "caveats": ["By our own rule, a cell is partly crystallised if its cations' strongest Bragg peak is over half a perfect crystal's. Glassy ones have 0.15 to 0.4 of it, and some lie between.", "The hybrid's gaps of these glasses can miss those of real films by about 2 eV either way. Silica's is 9.9 eV against a measured 8.9 (Afanas'ev and Stesmans, 2000), and MgO's barriers on GaN are 2.3 eV for holes and 0.1 for electrons, against a measured 1.2 and 2.8 (Supardan and colleagues, 2019)."], "against_photoemission": "This very pair wasn't compared. In the check's Ga₂O₃ on GaN, the insulator's conduction edge over the channel's valence edge is 0.38 eV below one group's measured value, and the barrier for holes is within 0.1 eV of one group's measured value. This design may miss by another amount.", "quench_ps": 14.1, "partly_crystallised": false, "strongest_bragg_peak_of_the_cations": 0.274, "barriers_ev": {"electrons": 0.955, "holes": 0.758}, "r2scan_gap_at_one_k_point_ev": 1.789, "largest_force_left_ev_angstrom": 0.032, "structure_from_learned_potential": {"lattice_angstrom": [[9.567, 5.524, 0.0], [-9.567, 5.524, 0.0], [0.0, 0.0, 46.072]], "sites_fractional": [["Ga", 0.993, 0.4881, 0.6095], ["Ga", 0.1689, 0.8323, 0.6082], ["Ga", 0.0014, 0.9984, 0.6068], ["Ga", 0.1682, 0.3341, 0.609], ["Ga", 0.3331, 0.6653, 0.6085], ["Ga", 0.3352, 0.167, 0.606], ["Ga", 0.5022, 0.502, 0.6077], ["Ga", 0.6732, 0.8345, 0.6093], ["Ga", 0.5058, 0.0032, 0.6119], ["Ga", 0.6656, 0.333, 0.6101], ["Ga", 0.8351, 0.6633, 0.609], ["Ga", 0.8363, 0.1625, 0.6091], ["N", 0.1621, 0.6607, 0.5961], ["N", 0.3384, 0.9992, 0.595], ["N", 0.1678, 0.1676, 0.5943], ["N", 0.3356, 0.5013, 0.5949], ["N", 0.503, 0.8343, 0.5968], ["N", 0.5018, 0.3347, 0.5945], ["N", 0.6701, 0.6673, 0.5949], ["N", 0.835, 0.9977, 0.5939], ["N", 0.6689, 0.1673, 0.5967], ["N", 0.8316, 0.4968, 0.5949], ["N", 0.0013, 0.8294, 0.5949], ["N", 0.0001, 0.3287, 0.5943], ["Ga", 0.1654, 0.6653, 0.553], ["Ga", 0.3346, 0.9995, 0.5526], ["Ga", 0.1666, 0.1674, 0.5522], ["Ga", 0.3334, 0.4999, 0.5525], ["Ga", 0.5009, 0.8341, 0.5534], ["Ga", 0.501, 0.334, 0.5523], ["Ga", 0.6675, 0.6671, 0.5526], ["Ga", 0.8332, 0.9998, 0.5521], ["Ga", 0.6668, 0.1666, 0.5535], ["Ga", 0.8331, 0.4995, 0.5528], ["Ga", 0.9999, 0.8322, 0.5524], ["Ga", 0.9998, 0.3326, 0.5526], ["N", 0.0, 0.5, 0.5387], ["N", 0.1667, 0.8333, 0.5387], ["N", 0.0, 0.0, 0.5387], ["N", 0.1667, 0.3333, 0.5387], ["N", 0.3333, 0.6667, 0.5387], ["N", 0.3333, 0.1667, 0.5387], ["N", 0.5, 0.5, 0.5387], ["N", 0.6667, 0.8333, 0.5387], ["N", 0.5, 0.0, 0.5387], ["N", 0.6667, 0.3333, 0.5387], ["N", 0.8333, 0.6667, 0.5387], ["N", 0.8333, 0.1667, 0.5387], ["Ga", 0.0, 0.5, 0.4962], ["Ga", 0.1667, 0.8333, 0.4962], ["Ga", 0.0, 0.0, 0.4962], ["Ga", 0.1667, 0.3333, 0.4962], ["Ga", 0.3333, 0.6667, 0.4962], ["Ga", 0.3333, 0.1667, 0.4962], ["Ga", 0.5, 0.5, 0.4962], ["Ga", 0.6667, 0.8333, 0.4962], ["Ga", 0.5, 0.0, 0.4962], ["Ga", 0.6667, 0.3333, 0.4962], ["Ga", 0.8333, 0.6667, 0.4962], ["Ga", 0.8333, 0.1667, 0.4962], ["N", 0.1667, 0.6667, 0.4824], ["N", 0.3333, 1.0, 0.4824], ["N", 0.1667, 0.1667, 0.4824], ["N", 0.3333, 0.5, 0.4824], ["N", 0.5, 0.8333, 0.4824], ["N", 0.5, 0.3333, 0.4824], ["N", 0.6667, 0.6667, 0.4824], ["N", 0.8333, 1.0, 0.4824], ["N", 0.6667, 0.1667, 0.4824], ["N", 0.8333, 0.5, 0.4824], ["N", 0.0, 0.8333, 0.4824], ["N", 1.0, 0.3333, 0.4824], ["Ga", 0.1667, 0.6667, 0.4399], ["Ga", 0.3333, 1.0, 0.4399], ["Ga", 0.1667, 0.1667, 0.4399], ["Ga", 0.3333, 0.5, 0.4399], ["Ga", 0.5, 0.8333, 0.4399], ["Ga", 0.5, 0.3333, 0.4399], ["Ga", 0.6667, 0.6667, 0.4399], ["Ga", 0.8333, 1.0, 0.4399], ["Ga", 0.6667, 0.1667, 0.4399], ["Ga", 0.8333, 0.5, 0.4399], ["Ga", 0.0, 0.8333, 0.4399], ["Ga", 1.0, 0.3333, 0.4399], ["N", 0.0, 0.5, 0.426], ["N", 0.1667, 0.8333, 0.426], ["N", 0.0, 0.0, 0.426], ["N", 0.1667, 0.3333, 0.426], ["N", 0.3333, 0.6667, 0.426], ["N", 0.3333, 0.1667, 0.426], ["N", 0.5, 0.5, 0.426], ["N", 0.6667, 0.8333, 0.426], ["N", 0.5, 0.0, 0.426], ["N", 0.6667, 0.3333, 0.426], ["N", 0.8333, 0.6667, 0.426], ["N", 0.8333, 0.1667, 0.426], ["Ga", 0.0, 0.5, 0.3835], ["Ga", 0.1667, 0.8333, 0.3835], ["Ga", 0.0, 0.0, 0.3835], ["Ga", 0.1667, 0.3333, 0.3835], ["Ga", 0.3333, 0.6667, 0.3835], ["Ga", 0.3333, 0.1667, 0.3835], ["Ga", 0.5, 0.5, 0.3835], ["Ga", 0.6667, 0.8333, 0.3835], ["Ga", 0.5, 0.0, 0.3835], ["Ga", 0.6667, 0.3333, 0.3835], ["Ga", 0.8333, 0.6667, 0.3835], ["Ga", 0.8333, 0.1667, 0.3835], ["N", 0.1667, 0.6667, 0.3696], ["N", 0.3333, 1.0, 0.3696], ["N", 0.1667, 0.1667, 0.3696], ["N", 0.3333, 0.5, 0.3696], ["N", 0.5, 0.8333, 0.3696], ["N", 0.5, 0.3333, 0.3696], ["N", 0.6667, 0.6667, 0.3696], ["N", 0.8333, 1.0, 0.3696], ["N", 0.6667, 0.1667, 0.3696], ["N", 0.8333, 0.5, 0.3696], ["N", 0.0, 0.8333, 0.3696], ["N", 1.0, 0.3333, 0.3696], ["H", 0.3333, 1.0, 0.3475], ["H", 0.1667, 0.1667, 0.3475], ["H", 0.3333, 0.5, 0.3475], ["H", 0.5, 0.8333, 0.3475], ["H", 0.6667, 0.6667, 0.3475], ["H", 0.6667, 0.1667, 0.3475], ["H", 0.8333, 0.5, 0.3475], ["H", 0.0, 0.8333, 0.3475], ["H", 1.0, 0.3333, 0.3475], ["Ga", 0.0001, 0.4977, 0.0023], ["Ga", 0.1662, 0.8318, 0.0014], ["Ga", 0.9985, 0.998, 0.9979], ["Ga", 0.1672, 0.3298, 0.0021], ["Ga", 0.3281, 0.6632, 0.9994], ["Ga", 0.3323, 0.1597, 0.9993], ["Ga", 0.4974, 0.4976, 0.0004], ["Ga", 0.6643, 0.8258, 0.9998], ["Ga", 0.5008, 0.9993, 0.001], ["Ga", 0.6698, 0.3318, 0.9993], ["Ga", 0.8296, 0.6627, 0.0013], ["Ga", 0.8359, 0.1641, 0.0013], ["N", 0.1651, 0.6651, 0.0149], ["N", 0.3338, 0.9976, 0.0147], ["N", 0.1665, 0.1618, 0.0136], ["N", 0.331, 0.4987, 0.0144], ["N", 0.4976, 0.8295, 0.0128], ["N", 0.4997, 0.3288, 0.0123], ["N", 0.663, 0.6617, 0.0153], ["N", 0.8322, 0.9956, 0.0135], ["N", 0.6692, 0.1656, 0.0141], ["N", 0.833, 0.4969, 0.0147], ["N", 0.9984, 0.833, 0.0131], ["N", 0.0008, 0.3308, 0.0148], ["Ga", 0.1671, 0.6667, 0.0568], ["Ga", 0.3335, 0.0001, 0.0567], ["Ga", 0.1665, 0.1652, 0.0561], ["Ga", 0.3335, 0.5004, 0.0565], ["Ga", 0.4998, 0.8326, 0.0558], ["Ga", 0.5001, 0.3327, 0.0556], ["Ga", 0.6661, 0.6661, 0.0567], ["Ga", 0.8335, 0.9991, 0.056], ["Ga", 0.6672, 0.167, 0.0564], ["Ga", 0.8329, 0.4994, 0.0567], ["Ga", 0.9997, 0.8338, 0.0559], ["Ga", 0.0, 0.3329, 0.057], ["N", 0.0, 0.5, 0.0703], ["N", 0.1667, 0.8333, 0.0703], ["N", 0.0, 0.0, 0.0703], ["N", 0.1667, 0.3333, 0.0703], ["N", 0.3333, 0.6667, 0.0703], ["N", 0.3333, 0.1667, 0.0703], ["N", 0.5, 0.5, 0.0703], ["N", 0.6667, 0.8333, 0.0703], ["N", 0.5, 0.0, 0.0703], ["N", 0.6667, 0.3333, 0.0703], ["N", 0.8333, 0.6667, 0.0703], ["N", 0.8333, 0.1667, 0.0703], ["Ga", 0.0, 0.5, 0.1127], ["Ga", 0.1667, 0.8333, 0.1127], ["Ga", 0.0, 0.0, 0.1127], ["Ga", 0.1667, 0.3333, 0.1127], ["Ga", 0.3333, 0.6667, 0.1127], ["Ga", 0.3333, 0.1667, 0.1127], ["Ga", 0.5, 0.5, 0.1127], ["Ga", 0.6667, 0.8333, 0.1127], ["Ga", 0.5, 0.0, 0.1127], ["Ga", 0.6667, 0.3333, 0.1127], ["Ga", 0.8333, 0.6667, 0.1127], ["Ga", 0.8333, 0.1667, 0.1127], ["N", 0.1667, 0.6667, 0.1266], ["N", 0.3333, 1.0, 0.1266], ["N", 0.1667, 0.1667, 0.1266], ["N", 0.3333, 0.5, 0.1266], ["N", 0.5, 0.8333, 0.1266], ["N", 0.5, 0.3333, 0.1266], ["N", 0.6667, 0.6667, 0.1266], ["N", 0.8333, 1.0, 0.1266], ["N", 0.6667, 0.1667, 0.1266], ["N", 0.8333, 0.5, 0.1266], ["N", 0.0, 0.8333, 0.1266], ["N", 1.0, 0.3333, 0.1266], ["Ga", 0.1667, 0.6667, 0.1691], ["Ga", 0.3333, 1.0, 0.1691], ["Ga", 0.1667, 0.1667, 0.1691], ["Ga", 0.3333, 0.5, 0.1691], ["Ga", 0.5, 0.8333, 0.1691], ["Ga", 0.5, 0.3333, 0.1691], ["Ga", 0.6667, 0.6667, 0.1691], ["Ga", 0.8333, 1.0, 0.1691], ["Ga", 0.6667, 0.1667, 0.1691], ["Ga", 0.8333, 0.5, 0.1691], ["Ga", 0.0, 0.8333, 0.1691], ["Ga", 1.0, 0.3333, 0.1691], ["N", 0.0, 0.5, 0.183], ["N", 0.1667, 0.8333, 0.183], ["N", 0.0, 0.0, 0.183], ["N", 0.1667, 0.3333, 0.183], ["N", 0.3333, 0.6667, 0.183], ["N", 0.3333, 0.1667, 0.183], ["N", 0.5, 0.5, 0.183], ["N", 0.6667, 0.8333, 0.183], ["N", 0.5, 0.0, 0.183], ["N", 0.6667, 0.3333, 0.183], ["N", 0.8333, 0.6667, 0.183], ["N", 0.8333, 0.1667, 0.183], ["Ga", 0.0, 0.5, 0.2255], ["Ga", 0.1667, 0.8333, 0.2255], ["Ga", 0.0, 0.0, 0.2255], ["Ga", 0.1667, 0.3333, 0.2255], ["Ga", 0.3333, 0.6667, 0.2255], ["Ga", 0.3333, 0.1667, 0.2255], ["Ga", 0.5, 0.5, 0.2255], ["Ga", 0.6667, 0.8333, 0.2255], ["Ga", 0.5, 0.0, 0.2255], ["Ga", 0.6667, 0.3333, 0.2255], ["Ga", 0.8333, 0.6667, 0.2255], ["Ga", 0.8333, 0.1667, 0.2255], ["N", 0.1667, 0.6667, 0.2394], ["N", 0.3333, 1.0, 0.2394], ["N", 0.1667, 0.1667, 0.2394], ["N", 0.3333, 0.5, 0.2394], ["N", 0.5, 0.8333, 0.2394], ["N", 0.5, 0.3333, 0.2394], ["N", 0.6667, 0.6667, 0.2394], ["N", 0.8333, 1.0, 0.2394], ["N", 0.6667, 0.1667, 0.2394], ["N", 0.8333, 0.5, 0.2394], ["N", 0.0, 0.8333, 0.2394], ["N", 1.0, 0.3333, 0.2394], ["H", 0.3333, 1.0, 0.2615], ["H", 0.1667, 0.1667, 0.2615], ["H", 0.3333, 0.5, 0.2615], ["H", 0.5, 0.8333, 0.2615], ["H", 0.6667, 0.6667, 0.2615], ["H", 0.6667, 0.1667, 0.2615], ["H", 0.8333, 0.5, 0.2615], ["H", 0.0, 0.8333, 0.2615], ["H", 1.0, 0.3333, 0.2615], ["O", 0.9486, 0.0946, 0.8992], ["O", 0.3057, 0.5199, 0.8612], ["O", 0.8288, 0.4933, 0.7059], ["O", 0.9255, 0.7831, 0.8592], ["O", 0.1487, 0.4398, 0.8094], ["O", 0.5868, 0.8834, 0.7013], ["Ga", 0.6105, 0.0526, 0.6915], ["O", 0.702, 0.3314, 0.9589], ["O", 0.7676, 0.6058, 0.8134], ["O", 0.0033, 0.1614, 0.69], ["Ga", 0.4901, 0.6418, 0.8749], ["O", 0.8498, 0.9615, 0.8463], ["O", 0.3783, 0.9388, 0.8596], ["O", 0.641, 0.3393, 0.6507], ["Ga", 0.1708, 0.1666, 0.9428], ["Ga", 0.4023, 0.2138, 0.8179], ["Ga", 0.9513, 0.4777, 0.8825], ["O", 0.6899, 0.0989, 0.8621], ["Ga", 0.1537, 0.6706, 0.9395], ["O", 0.3199, 0.6725, 0.6492], ["O", 0.666, 0.0266, 0.9167], ["O", 0.4467, 0.2696, 0.8565], ["Ga", 0.6752, 0.9388, 0.8396], ["O", 0.1953, 0.8616, 0.6485], ["O", 0.6208, 0.5951, 0.8615], ["Ga", 0.1697, 0.3457, 0.8817], ["O", 0.4325, 0.3421, 0.701], ["Ga", 0.6445, 0.6417, 0.9381], ["O", 0.6945, 0.5232, 0.9146], ["O", 0.3598, 0.1323, 0.7517], ["O", 0.6009, 0.9883, 0.8082], ["O", 0.3965, 0.0603, 0.8027], ["Ga", 0.8181, 0.5056, 0.9392], ["O", 0.1881, 0.0307, 0.7005], ["O", 0.5532, 0.7178, 0.7476], ["O", 0.4793, 0.6107, 0.9139], ["O", 0.0638, 0.7092, 0.7918], ["Sc", 0.157, 0.4444, 0.7324], ["O", 0.9997, 0.3477, 0.8682], ["O", 0.2704, 0.8143, 0.9125], ["O", 0.8486, 0.1743, 0.9604], ["Ga", 0.6826, 0.1668, 0.9418], ["Ga", 0.4223, 0.9315, 0.8211], ["O", 0.7668, 0.9528, 0.7596], ["O", 0.9632, 0.3692, 0.7509], ["Ga", 0.3327, 0.513, 0.9395], ["O", 0.7781, 0.7893, 0.9106], ["O", 0.3146, 0.7442, 0.8111], ["Ga", 0.8115, 0.3478, 0.727], ["Sc", 0.8117, 0.9573, 0.932], ["Ga", 0.3416, 0.1606, 0.8868], ["O", 0.9696, 0.1858, 0.7981], ["O", 0.307, 0.8202, 0.7038], ["O", 0.2556, 0.2492, 0.9076], ["O", 0.1115, 0.6466, 0.8585], ["Ga", 0.9625, 0.3529, 0.7905], ["Ga", 0.6771, 0.6656, 0.6647], ["O", 0.6777, 0.8113, 0.9607], ["O", 0.5018, 0.9937, 0.653], ["O", 0.8519, 0.3081, 0.9139], ["O", 0.0856, 0.4493, 0.6934], ["Ga", 0.2012, 0.832, 0.8768], ["Ga", 0.9295, 0.023, 0.7793], ["Ga", 0.3382, 0.8355, 0.6655], ["Ga", 0.2355, 0.752, 0.7723], ["Ga", 0.5301, 0.9857, 0.8864], ["Ga", 0.2252, 0.5897, 0.8349], ["O", 0.6882, 0.3175, 0.7572], ["O", 0.5124, 0.5096, 0.6484], ["Ga", 0.3413, 0.982, 0.9406], ["O", 0.4998, 0.0865, 0.7165], ["O", 0.8416, 0.1297, 0.6481], ["O", 0.1621, 0.441, 0.9161], ["O", 0.2762, 0.2492, 0.7984], ["O", 0.1617, 0.3595, 0.6478], ["Ga", 0.2502, 0.5102, 0.6717], ["O", 0.4515, 0.8912, 0.7612], ["O", 0.0055, 0.4959, 0.9616], ["O", 0.1627, 0.3205, 0.9611], ["O", 0.9626, 0.8993, 0.8013], ["O", 0.9296, 0.4267, 0.6471], ["Ga", 0.1418, 0.2698, 0.8171], ["Ga", 0.5933, 0.8495, 0.7787], ["Ga", 0.2994, 0.9802, 0.7222], ["O", 0.1888, 0.8301, 0.9619], ["O", 0.4789, 0.5065, 0.9611], ["O", 0.2991, 0.122, 0.9591], ["Ga", 0.7425, 0.7976, 0.7315], ["O", 0.5082, 0.0344, 0.9616], ["Ga", 0.0024, 0.342, 0.9417], ["O", 0.3587, 0.564, 0.7053], ["O", 0.7818, 0.2197, 0.6969], ["O", 0.8791, 0.9086, 0.7042], ["O", 0.3338, 0.1739, 0.6464], ["Ga", 0.3253, 0.2722, 0.7573], ["O", 0.9856, 0.5975, 0.9147], ["O", 0.0011, 0.0222, 0.9571], ["O", 0.2611, 0.6296, 0.7506], ["O", 0.1675, 0.9871, 0.8802], ["O", 0.5719, 0.3632, 0.8075], ["O", 0.1771, 0.8526, 0.7492], ["Ga", 0.8097, 0.7885, 0.8245], ["Sc", 0.6827, 0.4947, 0.7722], ["Ga", 0.9562, 0.2882, 0.6725], ["O", 0.8189, 0.702, 0.7553], ["Ga", 0.4876, 0.5109, 0.7184], ["O", 0.8006, 0.6339, 0.9626], ["Ga", 0.7868, 0.6585, 0.8852], ["O", 0.047, 0.0082, 0.7533], ["O", 0.6442, 0.7853, 0.8133], ["Ga", 0.8477, 0.1788, 0.8843], ["Ga", 0.4773, 0.3316, 0.665], ["O", 0.5394, 0.8256, 0.8683], ["O", 0.0152, 0.9893, 0.6465], ["Sc", 0.9469, 0.6122, 0.8254], ["O", 0.2929, 0.6382, 0.9593], ["Ga", 0.871, 0.993, 0.6696], ["Ga", 0.6399, 0.4545, 0.842], ["Sc", 0.5224, 0.1159, 0.7614], ["Ga", 0.0083, 0.8204, 0.767], ["O", 0.6562, 0.6432, 0.7033], ["Ga", 0.8166, 0.4774, 0.6676], ["O", 0.1363, 0.203, 0.8541], ["O", 0.7165, 0.8339, 0.6486], ["Ga", 0.4304, 0.7665, 0.7257], ["O", 0.8189, 0.6353, 0.6496], ["O", 0.4919, 0.4456, 0.7558], ["O", 0.8848, 0.4243, 0.813], ["O", 0.8076, 0.4982, 0.8644], ["Ga", 0.179, 0.0145, 0.6618], ["O", 0.4446, 0.0938, 0.9081], ["Ga", 0.0056, 0.0032, 0.8686], ["Ga", 0.0633, 0.0853, 0.7176], ["O", 0.1848, 0.2776, 0.7382]]}, "structure_after_r2scan": {"lattice_angstrom": [[9.567, 5.524, 0.0], [-9.567, 5.524, 0.0], [0.0, 0.0, 46.072]], "sites_fractional": [["Ga", 0.9929, 0.4905, 0.6095], ["Ga", 0.1687, 0.8349, 0.6084], ["Ga", 0.0009, 0.0007, 0.6068], ["Ga", 0.1683, 0.3371, 0.6091], ["Ga", 0.333, 0.6677, 0.6089], ["Ga", 0.3353, 0.1692, 0.6062], ["Ga", 0.5027, 0.5047, 0.6076], ["Ga", 0.6729, 0.8368, 0.6092], ["Ga", 0.5054, 0.0055, 0.6119], ["Ga", 0.6655, 0.3351, 0.6101], ["Ga", 0.8348, 0.6657, 0.6089], ["Ga", 0.8358, 0.1651, 0.6092], ["N", 0.1623, 0.6633, 0.5962], ["N", 0.3382, 0.0014, 0.5949], ["N", 0.1678, 0.1699, 0.5944], ["N", 0.3359, 0.5041, 0.5948], ["N", 0.503, 0.8365, 0.5967], ["N", 0.5017, 0.3368, 0.5944], ["N", 0.6703, 0.6697, 0.5947], ["N", 0.8349, 0.0002, 0.5939], ["N", 0.6687, 0.1694, 0.5966], ["N", 0.8315, 0.499, 0.5948], ["N", 0.0013, 0.8319, 0.5949], ["N", 0.9998, 0.3309, 0.5943], ["Ga", 0.1654, 0.6655, 0.5532], ["Ga", 0.3347, 0.9999, 0.5527], ["Ga", 0.1666, 0.1677, 0.5523], ["Ga", 0.3334, 0.5004, 0.5526], ["Ga", 0.5008, 0.8343, 0.5536], ["Ga", 0.501, 0.3342, 0.5524], ["Ga", 0.6675, 0.6674, 0.5526], ["Ga", 0.8333, 0.0001, 0.5522], ["Ga", 0.6667, 0.1669, 0.5536], ["Ga", 0.833, 0.4997, 0.5528], ["Ga", 0.9999, 0.8325, 0.5526], ["Ga", 0.9998, 0.3328, 0.5527], ["N", 0.0, 0.5, 0.5387], ["N", 0.1667, 0.8333, 0.5387], ["N", 0.0, 0.0, 0.5387], ["N", 0.1667, 0.3333, 0.5387], ["N", 0.3333, 0.6667, 0.5387], ["N", 0.3333, 0.1667, 0.5387], ["N", 0.5, 0.5, 0.5387], ["N", 0.6667, 0.8333, 0.5387], ["N", 0.5, 0.0, 0.5387], ["N", 0.6667, 0.3333, 0.5387], ["N", 0.8333, 0.6667, 0.5387], ["N", 0.8333, 0.1667, 0.5387], ["Ga", 0.0, 0.5, 0.4962], ["Ga", 0.1667, 0.8333, 0.4962], ["Ga", 0.0, 0.0, 0.4962], ["Ga", 0.1667, 0.3333, 0.4962], ["Ga", 0.3333, 0.6667, 0.4962], ["Ga", 0.3333, 0.1667, 0.4962], ["Ga", 0.5, 0.5, 0.4962], ["Ga", 0.6667, 0.8333, 0.4962], ["Ga", 0.5, 0.0, 0.4962], ["Ga", 0.6667, 0.3333, 0.4962], ["Ga", 0.8333, 0.6667, 0.4962], ["Ga", 0.8333, 0.1667, 0.4962], ["N", 0.1667, 0.6667, 0.4824], ["N", 0.3333, 1.0, 0.4824], ["N", 0.1667, 0.1667, 0.4824], ["N", 0.3333, 0.5, 0.4824], ["N", 0.5, 0.8333, 0.4824], ["N", 0.5, 0.3333, 0.4824], ["N", 0.6667, 0.6667, 0.4824], ["N", 0.8333, 1.0, 0.4824], ["N", 0.6667, 0.1667, 0.4824], ["N", 0.8333, 0.5, 0.4824], ["N", 0.0, 0.8333, 0.4824], ["N", 1.0, 0.3333, 0.4824], ["Ga", 0.1667, 0.6667, 0.4399], ["Ga", 0.3333, 1.0, 0.4399], ["Ga", 0.1667, 0.1667, 0.4399], ["Ga", 0.3333, 0.5, 0.4399], ["Ga", 0.5, 0.8333, 0.4399], ["Ga", 0.5, 0.3333, 0.4399], ["Ga", 0.6667, 0.6667, 0.4399], ["Ga", 0.8333, 1.0, 0.4399], ["Ga", 0.6667, 0.1667, 0.4399], ["Ga", 0.8333, 0.5, 0.4399], ["Ga", 0.0, 0.8333, 0.4399], ["Ga", 1.0, 0.3333, 0.4399], ["N", 0.0, 0.5, 0.426], ["N", 0.1667, 0.8333, 0.426], ["N", 0.0, 0.0, 0.426], ["N", 0.1667, 0.3333, 0.426], ["N", 0.3333, 0.6667, 0.426], ["N", 0.3333, 0.1667, 0.426], ["N", 0.5, 0.5, 0.426], ["N", 0.6667, 0.8333, 0.426], ["N", 0.5, 0.0, 0.426], ["N", 0.6667, 0.3333, 0.426], ["N", 0.8333, 0.6667, 0.426], ["N", 0.8333, 0.1667, 0.426], ["Ga", 0.0, 0.5, 0.3835], ["Ga", 0.1667, 0.8333, 0.3835], ["Ga", 0.0, 0.0, 0.3835], ["Ga", 0.1667, 0.3333, 0.3835], ["Ga", 0.3333, 0.6667, 0.3835], ["Ga", 0.3333, 0.1667, 0.3835], ["Ga", 0.5, 0.5, 0.3835], ["Ga", 0.6667, 0.8333, 0.3835], ["Ga", 0.5, 0.0, 0.3835], ["Ga", 0.6667, 0.3333, 0.3835], ["Ga", 0.8333, 0.6667, 0.3835], ["Ga", 0.8333, 0.1667, 0.3835], ["N", 0.1667, 0.6667, 0.3696], ["N", 0.3333, 1.0, 0.3696], ["N", 0.1667, 0.1667, 0.3696], ["N", 0.3333, 0.5, 0.3696], ["N", 0.5, 0.8333, 0.3696], ["N", 0.5, 0.3333, 0.3696], ["N", 0.6667, 0.6667, 0.3696], ["N", 0.8333, 1.0, 0.3696], ["N", 0.6667, 0.1667, 0.3696], ["N", 0.8333, 0.5, 0.3696], ["N", 0.0, 0.8333, 0.3696], ["N", 1.0, 0.3333, 0.3696], ["H", 0.3333, 1.0, 0.3475], ["H", 0.1667, 0.1667, 0.3475], ["H", 0.3333, 0.5, 0.3475], ["H", 0.5, 0.8333, 0.3475], ["H", 0.6667, 0.6667, 0.3475], ["H", 0.6667, 0.1667, 0.3475], ["H", 0.8333, 0.5, 0.3475], ["H", 0.0, 0.8333, 0.3475], ["H", 1.0, 0.3333, 0.3475], ["Ga", 0.0001, 0.4998, 0.0022], ["Ga", 0.1662, 0.8336, 0.0014], ["Ga", 0.9981, 0.9998, 0.9976], ["Ga", 0.167, 0.3319, 0.002], ["Ga", 0.3279, 0.6651, 0.9992], ["Ga", 0.3316, 0.1612, 0.9991], ["Ga", 0.4973, 0.4997, 0.0003], ["Ga", 0.6642, 0.8276, 0.9997], ["Ga", 0.5006, 0.0014, 0.0009], ["Ga", 0.6696, 0.3339, 0.9991], ["Ga", 0.8293, 0.6646, 0.0011], ["Ga", 0.8356, 0.1658, 0.0011], ["N", 0.1652, 0.6667, 0.0149], ["N", 0.3336, 0.9996, 0.0147], ["N", 0.1661, 0.1636, 0.0136], ["N", 0.331, 0.5006, 0.0144], ["N", 0.4974, 0.8314, 0.0128], ["N", 0.4993, 0.3305, 0.0122], ["N", 0.663, 0.6633, 0.0152], ["N", 0.8323, 0.9974, 0.0135], ["N", 0.6692, 0.1676, 0.014], ["N", 0.8329, 0.4986, 0.0146], ["N", 0.9983, 0.8348, 0.013], ["N", 0.0006, 0.3325, 0.0147], ["Ga", 0.1671, 0.6669, 0.0568], ["Ga", 0.3335, 0.0003, 0.0566], ["Ga", 0.1664, 0.1655, 0.0561], ["Ga", 0.3334, 0.5007, 0.0565], ["Ga", 0.4996, 0.8328, 0.0557], ["Ga", 0.5, 0.3328, 0.0555], ["Ga", 0.6661, 0.6663, 0.0567], ["Ga", 0.8335, 0.9993, 0.0559], ["Ga", 0.6671, 0.1672, 0.0563], ["Ga", 0.8329, 0.4997, 0.0566], ["Ga", 0.9996, 0.834, 0.0559], ["Ga", 0.0, 0.3332, 0.0569], ["N", 0.0, 0.5, 0.0703], ["N", 0.1667, 0.8333, 0.0703], ["N", 0.0, 0.0, 0.0703], ["N", 0.1667, 0.3333, 0.0703], ["N", 0.3333, 0.6667, 0.0703], ["N", 0.3333, 0.1667, 0.0703], ["N", 0.5, 0.5, 0.0703], ["N", 0.6667, 0.8333, 0.0703], ["N", 0.5, 0.0, 0.0703], ["N", 0.6667, 0.3333, 0.0703], ["N", 0.8333, 0.6667, 0.0703], ["N", 0.8333, 0.1667, 0.0703], ["Ga", 0.0, 0.5, 0.1127], ["Ga", 0.1667, 0.8333, 0.1127], ["Ga", 0.0, 0.0, 0.1127], ["Ga", 0.1667, 0.3333, 0.1127], ["Ga", 0.3333, 0.6667, 0.1127], ["Ga", 0.3333, 0.1667, 0.1127], ["Ga", 0.5, 0.5, 0.1127], ["Ga", 0.6667, 0.8333, 0.1127], ["Ga", 0.5, 0.0, 0.1127], ["Ga", 0.6667, 0.3333, 0.1127], ["Ga", 0.8333, 0.6667, 0.1127], ["Ga", 0.8333, 0.1667, 0.1127], ["N", 0.1667, 0.6667, 0.1266], ["N", 0.3333, 1.0, 0.1266], ["N", 0.1667, 0.1667, 0.1266], ["N", 0.3333, 0.5, 0.1266], ["N", 0.5, 0.8333, 0.1266], ["N", 0.5, 0.3333, 0.1266], ["N", 0.6667, 0.6667, 0.1266], ["N", 0.8333, 1.0, 0.1266], ["N", 0.6667, 0.1667, 0.1266], ["N", 0.8333, 0.5, 0.1266], ["N", 0.0, 0.8333, 0.1266], ["N", 1.0, 0.3333, 0.1266], ["Ga", 0.1667, 0.6667, 0.1691], ["Ga", 0.3333, 1.0, 0.1691], ["Ga", 0.1667, 0.1667, 0.1691], ["Ga", 0.3333, 0.5, 0.1691], ["Ga", 0.5, 0.8333, 0.1691], ["Ga", 0.5, 0.3333, 0.1691], ["Ga", 0.6667, 0.6667, 0.1691], ["Ga", 0.8333, 1.0, 0.1691], ["Ga", 0.6667, 0.1667, 0.1691], ["Ga", 0.8333, 0.5, 0.1691], ["Ga", 0.0, 0.8333, 0.1691], ["Ga", 1.0, 0.3333, 0.1691], ["N", 0.0, 0.5, 0.183], ["N", 0.1667, 0.8333, 0.183], ["N", 0.0, 0.0, 0.183], ["N", 0.1667, 0.3333, 0.183], ["N", 0.3333, 0.6667, 0.183], ["N", 0.3333, 0.1667, 0.183], ["N", 0.5, 0.5, 0.183], ["N", 0.6667, 0.8333, 0.183], ["N", 0.5, 0.0, 0.183], ["N", 0.6667, 0.3333, 0.183], ["N", 0.8333, 0.6667, 0.183], ["N", 0.8333, 0.1667, 0.183], ["Ga", 0.0, 0.5, 0.2255], ["Ga", 0.1667, 0.8333, 0.2255], ["Ga", 0.0, 0.0, 0.2255], ["Ga", 0.1667, 0.3333, 0.2255], ["Ga", 0.3333, 0.6667, 0.2255], ["Ga", 0.3333, 0.1667, 0.2255], ["Ga", 0.5, 0.5, 0.2255], ["Ga", 0.6667, 0.8333, 0.2255], ["Ga", 0.5, 0.0, 0.2255], ["Ga", 0.6667, 0.3333, 0.2255], ["Ga", 0.8333, 0.6667, 0.2255], ["Ga", 0.8333, 0.1667, 0.2255], ["N", 0.1667, 0.6667, 0.2394], ["N", 0.3333, 1.0, 0.2394], ["N", 0.1667, 0.1667, 0.2394], ["N", 0.3333, 0.5, 0.2394], ["N", 0.5, 0.8333, 0.2394], ["N", 0.5, 0.3333, 0.2394], ["N", 0.6667, 0.6667, 0.2394], ["N", 0.8333, 1.0, 0.2394], ["N", 0.6667, 0.1667, 0.2394], ["N", 0.8333, 0.5, 0.2394], ["N", 0.0, 0.8333, 0.2394], ["N", 1.0, 0.3333, 0.2394], ["H", 0.3333, 1.0, 0.2615], ["H", 0.1667, 0.1667, 0.2615], ["H", 0.3333, 0.5, 0.2615], ["H", 0.5, 0.8333, 0.2615], ["H", 0.6667, 0.6667, 0.2615], ["H", 0.6667, 0.1667, 0.2615], ["H", 0.8333, 0.5, 0.2615], ["H", 0.0, 0.8333, 0.2615], ["H", 1.0, 0.3333, 0.2615], ["O", 0.9473, 0.1016, 0.8994], ["O", 0.3048, 0.5294, 0.8612], ["O", 0.8283, 0.5032, 0.7056], ["O", 0.9243, 0.7938, 0.8593], ["O", 0.1476, 0.4512, 0.8096], ["O", 0.5835, 0.8917, 0.7012], ["Ga", 0.6096, 0.062, 0.692], ["O", 0.7009, 0.336, 0.9587], ["O", 0.7665, 0.6159, 0.8135], ["O", 0.0041, 0.1683, 0.6894], ["Ga", 0.4892, 0.6496, 0.8751], ["O", 0.8511, 0.9743, 0.8461], ["O", 0.3782, 0.947, 0.8598], ["O", 0.641, 0.3445, 0.6505], ["Ga", 0.1695, 0.1707, 0.9428], ["Ga", 0.3998, 0.2237, 0.8183], ["Ga", 0.951, 0.4881, 0.8818], ["O", 0.689, 0.1068, 0.8625], ["Ga", 0.1532, 0.6749, 0.9394], ["O", 0.3193, 0.6789, 0.6493], ["O", 0.6621, 0.0289, 0.917], ["O", 0.4465, 0.2785, 0.8569], ["Ga", 0.6747, 0.9475, 0.8397], ["O", 0.196, 0.868, 0.6485], ["O", 0.6197, 0.6038, 0.8614], ["Ga", 0.1697, 0.3558, 0.8815], ["O", 0.4326, 0.3504, 0.7007], ["Ga", 0.6429, 0.6472, 0.938], ["O", 0.693, 0.5296, 0.9144], ["O", 0.3578, 0.1431, 0.7516], ["O", 0.6011, 0.999, 0.8086], ["O", 0.3963, 0.0719, 0.8029], ["Ga", 0.8157, 0.51, 0.9389], ["O", 0.1868, 0.0393, 0.7005], ["O", 0.5517, 0.7295, 0.748], ["O", 0.4768, 0.6149, 0.9139], ["O", 0.0609, 0.7172, 0.7915], ["Sc", 0.1565, 0.4554, 0.7329], ["O", 0.9982, 0.3569, 0.8683], ["O", 0.2681, 0.8199, 0.9124], ["O", 0.8473, 0.1774, 0.9603], ["Ga", 0.682, 0.1716, 0.9417], ["Ga", 0.4223, 0.9429, 0.8212], ["O", 0.7664, 0.9639, 0.7597], ["O", 0.9623, 0.3812, 0.7513], ["Ga", 0.3314, 0.516, 0.9396], ["O", 0.7743, 0.7959, 0.9103], ["O", 0.3139, 0.7555, 0.8112], ["Ga", 0.8116, 0.3598, 0.7273], ["Sc", 0.8098, 0.9633, 0.932], ["Ga", 0.3424, 0.169, 0.8872], ["O", 0.9698, 0.1972, 0.7979], ["O", 0.3057, 0.8295, 0.704], ["O", 0.2551, 0.2555, 0.9078], ["O", 0.1104, 0.6565, 0.8583], ["Ga", 0.961, 0.3638, 0.7909], ["Ga", 0.6777, 0.6708, 0.665], ["O", 0.6768, 0.8152, 0.9606], ["O", 0.5016, 0.0001, 0.6528], ["O", 0.8488, 0.3104, 0.9142], ["O", 0.0836, 0.4549, 0.6936], ["Ga", 0.2014, 0.8416, 0.8768], ["Ga", 0.9292, 0.0332, 0.7794], ["Ga", 0.3392, 0.8427, 0.6659], ["Ga", 0.2338, 0.7629, 0.7724], ["Ga", 0.5295, 0.9914, 0.8865], ["Ga", 0.226, 0.6011, 0.8349], ["O", 0.6863, 0.3295, 0.7571], ["O", 0.514, 0.5148, 0.6481], ["Ga", 0.3407, 0.9867, 0.9407], ["O", 0.4985, 0.0975, 0.7164], ["O", 0.8398, 0.1349, 0.6482], ["O", 0.1604, 0.446, 0.9161], ["O", 0.274, 0.2594, 0.7988], ["O", 0.1624, 0.3676, 0.6476], ["Ga", 0.2479, 0.5162, 0.672], ["O", 0.4514, 0.904, 0.7613], ["O", 0.0062, 0.4995, 0.9615], ["O", 0.1627, 0.3247, 0.961], ["O", 0.9614, 0.9086, 0.8012], ["O", 0.9289, 0.4311, 0.6471], ["Ga", 0.1399, 0.2807, 0.8174], ["Ga", 0.5932, 0.8617, 0.7789], ["Ga", 0.2983, 0.9901, 0.7224], ["O", 0.1888, 0.8333, 0.9619], ["O", 0.4786, 0.5111, 0.9611], ["O", 0.2966, 0.1242, 0.9589], ["Ga", 0.7396, 0.8069, 0.7315], ["O", 0.5073, 0.0395, 0.9616], ["Ga", 0.0008, 0.3461, 0.9417], ["O", 0.3562, 0.5713, 0.7055], ["O", 0.7813, 0.2291, 0.6975], ["O", 0.8766, 0.916, 0.7043], ["O", 0.3335, 0.1787, 0.6464], ["Ga", 0.3222, 0.2819, 0.7579], ["O", 0.9842, 0.6019, 0.9148], ["O", 0.9998, 0.0262, 0.9569], ["O", 0.2607, 0.6418, 0.7506], ["O", 0.1681, 0.9964, 0.8798], ["O", 0.5685, 0.3732, 0.8075], ["O", 0.1745, 0.8617, 0.7491], ["Ga", 0.8093, 0.7989, 0.8246], ["Sc", 0.6801, 0.5061, 0.7725], ["Ga", 0.9534, 0.2933, 0.6731], ["O", 0.8165, 0.7115, 0.7553], ["Ga", 0.4848, 0.5177, 0.7182], ["O", 0.8008, 0.6386, 0.9624], ["Ga", 0.7855, 0.6661, 0.8851], ["O", 0.0454, 0.0173, 0.7533], ["O", 0.6444, 0.7957, 0.8132], ["Ga", 0.8481, 0.1869, 0.8841], ["Ga", 0.4775, 0.3367, 0.665], ["O", 0.5385, 0.8327, 0.8684], ["O", 0.0143, 0.9943, 0.6465], ["Sc", 0.9455, 0.6221, 0.8253], ["O", 0.2927, 0.6423, 0.9592], ["Ga", 0.87, 0.9988, 0.6696], ["Ga", 0.6383, 0.4633, 0.842], ["Sc", 0.5209, 0.1283, 0.7615], ["Ga", 0.0068, 0.8302, 0.767], ["O", 0.6533, 0.6518, 0.7034], ["Ga", 0.8166, 0.4828, 0.6675], ["O", 0.135, 0.2133, 0.8542], ["O", 0.7171, 0.8381, 0.6484], ["Ga", 0.4292, 0.7772, 0.7262], ["O", 0.8183, 0.6395, 0.6494], ["O", 0.4897, 0.4546, 0.7557], ["O", 0.8816, 0.4334, 0.8132], ["O", 0.8071, 0.5086, 0.8644], ["Ga", 0.1779, 0.0195, 0.662], ["O", 0.4439, 0.1006, 0.9083], ["Ga", 0.0044, 0.0114, 0.8688], ["Ga", 0.0625, 0.0947, 0.7177], ["O", 0.1829, 0.2873, 0.738]]}, "definitions": "The barrier for holes is the channel's valence edge less the insulator's, and that for electrons is the insulator's conduction edge less the channel's. By our own rule, the glass's valence edge passes over one filled level for every 20 anions, which in oxides usually puts it 0.2 to 0.7 eV under the highest, and with nitrogen can put it further. Its conduction edge passes over up to as many empty levels that are spread over fewer than ten atoms.", "run_times": ["r²SCAN and HSE06 on the channel's crystal (4 atoms): 11 s on 16 vCPUs (Intel Xeon).", "melt, quench and vibrations of the glass with PET-MAD, 6 runs (125 atoms): 2,678 to 3,683 s each on 4 vCPUs (AMD EPYC).", "r²SCAN relaxation of the glass in the DFT code, 6 runs (125 atoms): 161 to 437 s each on 16 vCPUs (AMD EPYC, Intel Xeon).", "levels of the glass in the DFT code, once with HSE06 and twice with dielectric-dependent PBE0, 6 runs (125 atoms): 468 to 979 s each on 16 vCPUs (AMD EPYC, Intel Xeon).", "melt and quench of the insulator on the channel with PET-MAD, 10 runs (302 atoms): 877 to 12,246 s each on 16 vCPUs (AMD EPYC, Intel Xeon).", "r²SCAN relaxation of the stack in the DFT code, 10 runs (392 atoms): 328 to 1,201 s each on 16 vCPUs (AMD EPYC, Intel Xeon)."]}